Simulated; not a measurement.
{"formula": "Ca(VO)2(PO4)2", "space_group": "Fdd2", "property": "surface energy and band edges", "of": {"face": "(1 0 0)", "termination": "O (out of CaO2P2), with VO2 at 1.66 Å, 2 O at 2.78 Å, CaOP2 (out of CaO2P2) at 2.92 Å and 2 O at 3.07 Å beneath it as cut"}, "method": {"name": "r²SCAN+U (U = 1 eV on V) on a slab", "program": "dft"}, "notes": ["The cut isn't flat, but goes round some atoms.", "The cut breaks 10.5 V–O (1.63 to 2.03 Å) and 7.0 Ca–O (2.37 to 2.40 Å) bonds per nm², for the two new faces together.", "In the slab, the orbitals that have a U started from the crystal's own filling. The free atoms were slightly shaken. The outer ions' other fillings weren't searched, and one may lie lower.", "The slab is bare and stoichiometric. A learned potential (PET-OMat) chose its cut and starting positions, from which r²SCAN+U relaxed it.", "The remaining notes are on the crystal's structure and ground state.", "r²SCAN+U can choose the wrong magnetic order, or give one to a crystal that really has none.", "A U can give moments to a compound with one d electron that really has none, as it does the metal SrVO₃, and VO₂, whose ions really pair."], "caution": "Some of these results are doubtful; see the notes after them.", "structure": {"cell": {"a": 11.671, "b": 15.824, "c": 7.207}, "sites": [["Ca", "8a", 0, 0, 0], ["V", "16b", 0.1112, 0.1186, 0.6063], ["P", "16b", 0.0004, 0.2077, 0.9951], ["O", "16b", 0.0006, 0.0831, 0.493], ["O", "16b", 0.0116, 0.1481, 0.8286], ["O", "16b", 0.0137, 0.3493, 0.6661], ["O", "16b", 0.1049, 0.2338, 0.4774], ["O", "16b", 0.108, 0.264, 0.012]], "relaxed_in": "r²SCAN+U (U = 1 eV on V)", "starting_structure": "a measured one from the Crystallography Open Database", "slab": {"atoms": 60, "thickness_A": 11.7, "surface_cell": {"a": 7.21, "b": 8.69, "gamma": 114.5}}}, "values": {"surface_energy_J_per_m2": null, "ionisation_energy_eV": null, "electron_affinity_eV": null}, "ground_state": {"method": "r²SCAN+U", "program": "dft", "energy_above_hull_meV_per_atom": 0, "magnetic_order": "ferromagnetic", "kind_of_order_is_decided_in_this_method": false}, "notes_on_the_results": {"notes": ["The slab, or the cell that it's set against, may not have kept the crystal's state of spins and orbitals. So its figures are unreliable, and none is given as a value.", "The remaining notes are on the crystal's structure and ground state.", "The magnetic order is undecided, since the lowest states are too close to rank with confidence.", "The gap depends on the order: in r²SCAN+U and on the same k-points, another state, with opposed spins and no net moment, has a gap that is 0.09 eV wider."], "on_the_method": {"known_error": "None applies, since it gives no value."}}, "run_times": {"this_property": ["The learned potential PET-OMat, first guess at the structure, which DFT may not use (30 atoms): 11 s on 4 vCPUs (Intel Xeon).", "The learned potential PET-OMat, screening and relaxations of candidate slabs, 6 runs: from 1.9 min (at most 96 atoms, 1 face) to 5.6 min (at most 200 atoms, 6 faces) on 16 vCPUs, summing to 21 min.", "r²SCAN+U relaxation in a fixed cell, 6 runs (spin-polarised): from 55 s (30 atoms, 42 k-points, 6 steps) to 12 min (90 atoms, 18 k-points, cell with vacuum, 8 steps) on 16 vCPUs (AMD EPYC), summing to 38 min.", "r²SCAN+U relaxation in a fixed cell (150 atoms, 18 k-points, spin-polarised, cell with vacuum, 14 steps): 26 min on 32 vCPUs (AMD EPYC).", "r²SCAN+U single point, 16 runs (spin-polarised): from 20 s (30 atoms, 54 k-points) to 19 min (150 atoms, 9 k-points, cell with vacuum) on 16 vCPUs (AMD EPYC), summing to 80 min.", "r²SCAN+U single point, 6 runs (spin-polarised, cell with vacuum): from 11 min (90 atoms, 56 k-points) to 2.0 h (150 atoms, 48 k-points) on 32 vCPUs, summing to 3.4 h.", "r²SCAN+U single point (30 atoms, 36 k-points, spin-polarised): 47 s on 4 vCPUs (AMD EPYC).", "HSE06 single point with band energies (30 atoms, 3×3×3 k-mesh, bands at 4 k-points, spin-polarised): 2.1 min on 16 vCPUs (AMD EPYC).", "r²SCAN+U single point with band energies (30 atoms, 3×3×3 k-mesh, bands at 1 k-point, spin-polarised): 35 s on 4 vCPUs (AMD EPYC).", "HSE06 single point (90 atoms, 6 k-points, spin-polarised, cell with vacuum): 6.2 h on 32 vCPUs (AMD EPYC).", "Together these used 360 vCPU-hours.", "These runs were for 6 cuts of its faces together."]}}